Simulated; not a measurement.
{"formula": "ScHfRuZn", "space_group": "P4mm", "property": "plasma frequency and Fermi velocity", "method": {"name": "r²SCAN", "program": "The DFT code and BoltzTraP2 26.3.1", "known_error": "In our tests on 28 metals, its plasma frequencies missed the measured ones by 13% in the median and were mostly too high, most of all in the magnets Fe and FeSn, at 1.7 and 2.6 times the measured."}, "notes": ["BoltzTraP2 interpolated the bands from 256 irreducible k-points. The sums over the Fermi surface are at 300 K, without spin–orbit coupling. The plasma frequency is Drude's, unscreened. All electrons are taken to have one mean free path λ, which isn't calculated. Correlations that make electrons heavier are left out."], "structure": {"cell": {"a": 3.255, "c": 6.608}, "sites": [["Sc", "1a", 0, 0, 0], ["Hf", "1a", 0, 0, 0.4776], ["Ru", "1b", 0.5, 0.5, 0.2521], ["Zn", "1b", 0.5, 0.5, 0.7396]], "relaxed_in": "r²SCAN", "starting_structure": "a calculated one from the Alexandria database"}, "values": {"plasma_frequency_eV": 4.0, "rms_fermi_velocity_1e5_m_per_s": 4.98, "resistivity_times_mean_free_path_1e-16_ohm_m2": 16.7, "lowest_plasma_frequency_eV": 3.73, "highest_plasma_frequency_eV": 4.48, "resistivity_times_mean_free_path_along_best_axis_1e-16_ohm_m2": 14.4, "resistivity_times_mean_free_path_along_worst_axis_1e-16_ohm_m2": 18.1}, "ground_state": {"method": "r²SCAN", "program": "dft", "energy_above_hull_meV_per_atom": 74, "magnetic_order": "none"}, "notes_on_the_results": {"notes": ["The plasma frequency is 3.73 eV in the ab plane and 4.48 along c, with a root mean square of 4.00. On their own k-mesh, these sums have 0.43 states per eV and atom at the Fermi level.", "The resistivity times λ is 18.1 × 10⁻¹⁶ Ω m² in the ab plane and 14.4 along c, with a harmonic mean of 16.7."]}, "run_times": {"this_property": ["r²SCAN single point with band energies, 3 runs (4 atoms, 576 k-points): from 23 s (bands at 108 k-points) to 38 s (bands at 320 k-points) on 4 vCPUs (Intel Xeon), summing to 97 s.", "BoltzTraP2, band interpolation and Boltzmann transport, 2 runs (4 atoms, 4 bands): 5 s (256 irreducible k-points) and 6 s (108 irreducible k-points) on 4 vCPUs (Intel Xeon).", "Together these used 7.2 vCPU-minutes."]}}